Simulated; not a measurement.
{"formula": "RbNa2LaCl6", "space_group": "R3", "property": "electric field gradients and quadrupole couplings", "method": {"name": "r²SCAN+rVV10", "program": "dft", "known_error": "In our tests on 74 crystals, 83 quadrupole couplings of various elements lay typically 10% from the measured ones, and within 25% four times in five, though small ones can be far off."}, "notes": ["The gradients are for atoms at rest. Vzz is the tensor's principal value of largest size. A coupling is the size of eQVzz/h, for the isotope's tabulated quadrupole moment Q (Stone, IAEA, INDC(NDS)-0833, 2021). A site's number counts its element's sites in the structure's order.", "The remaining notes are on the crystal's structure and ground state.", "The gap of a halide in r²SCAN+rVV10 is typically 25 to 35% too narrow, by our tests."], "caution": "Some of these results are doubtful; see the notes after them.", "structure": {"cell": {"a": 7.25, "c": 19.152}, "sites": [["Rb", "3a", 0, 0, 0], ["Na", "3a", 0, 0, 0.2133], ["Na", "3a", 0, 0, 0.7255], ["La", "3a", 0, 0, 0.5249], ["Cl", "9b", 0.0205, 0.3415, 0.7957], ["Cl", "9b", 0.0977, 0.7469, 0.2909]], "relaxed_in": "r²SCAN+rVV10", "starting_structure": "a calculated one from the Alexandria database"}, "values": {"sites": {"Rb": {"Vzz_1e21_V_per_m2": 2.95, "asymmetry": 0.0, "isotope": "87Rb", "quadrupole_coupling_size_MHz": 9.53, "highest_NQR_line_MHz": 4.76}, "Na1": {"Vzz_1e21_V_per_m2": 0.084, "asymmetry": 0.0, "isotope": "23Na", "quadrupole_coupling_size_MHz": 0.211, "highest_NQR_line_MHz": 0.105}, "Na2": {"Vzz_1e21_V_per_m2": 0.012, "asymmetry": 0.0, "isotope": "23Na", "quadrupole_coupling_size_MHz": 0.03, "highest_NQR_line_MHz": 0.015}, "La": {"Vzz_1e21_V_per_m2": 2.61, "asymmetry": 0.0, "isotope": "139La", "quadrupole_coupling_size_MHz": 13.0, "highest_NQR_line_MHz": 2.79}, "Cl1": {"Vzz_1e21_V_per_m2": 2.31, "asymmetry": 0.99, "isotope": "35Cl", "quadrupole_coupling_size_MHz": 4.57, "highest_NQR_line_MHz": 2.63}, "Cl2": {"Vzz_1e21_V_per_m2": -2.12, "asymmetry": 0.94, "Vzz_axis": "at right angles to c", "isotope": "35Cl", "quadrupole_coupling_size_MHz": 4.18, "highest_NQR_line_MHz": 2.38}}}, "ground_state": {"method": "r²SCAN+rVV10", "program": "dft", "energy_above_hull_meV_per_atom": 66, "magnetic_order": "none"}, "notes_on_the_results": {"notes": ["By Löwdin's projections, Cl1's p orbital along the axis of Vzz holds 1.82 electrons, and the two across it 1.90 each on average; Cl2's p orbital along the axis of Vzz holds 1.91 electrons, and the two across it 1.86 each on average. These counts move charge from anions to cations, so they compare only between sites with like neighbours, and to about 0.03 electron. In our tests an imbalance of under 0.2 electron followed the gradient poorly.", "Where the asymmetry is near 1, Vzz's sign and axis say little."]}, "run_times": {"this_property": ["r²SCAN+rVV10 single point with electric field gradients (10 atoms, 5×5×5 k-mesh): 44 s on 4 vCPUs (Intel Xeon).", "r²SCAN+rVV10 single point (10 atoms, 5×5×5 k-mesh): 53 s on 4 vCPUs (Intel Xeon).", "Together these used 6.5 vCPU-minutes."]}}